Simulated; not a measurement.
{"formula": "KEr(SO4)2", "space_group": "P2_1/c", "property": "band gap", "method": {"name": "HSE06, without phonons or spin–orbit coupling", "program": "our DFT code"}, "notes": ["HSE06's band edges were sought on its k-mesh, at points where the ground state's bands lie at or near their edges, and where its own levels pointed to a narrower gap. So a place that symmetry doesn't fix is usually taken from those bands, and is only rough.", "Real 4f levels can lie within the gap, and absorb light below it.", "Coordinates of k are in the reciprocal axes of the conventional cell.", "The remaining notes are on the crystal's structure and ground state.", "Er is calculated as trivalent, with its 4f electrons held in the core, so their moment and levels are left out. Its PAW file is pslibrary's, regenerated with an added f projector that was set by agreement with VASP."], "caution": "The crystal's structure or ground state is in some doubt; see the notes after the results.", "structure": {"cell": {"a": 5.424, "b": 13.317, "c": 10.005, "beta": 119.7}, "sites": [["K", "4e", 0.08, 0.087, 0.3345], ["Er", "4e", 0.4115, 0.65, 0.6941], ["S", "4e", 0.1418, 0.6619, 0.8942], ["S", "4e", 0.3279, 0.1158, 0.0765], ["O", "4e", 0.0255, 0.0973, 0.9669], ["O", "4e", 0.0835, 0.7326, 0.7691], ["O", "4e", 0.1147, 0.1014, 0.6426], ["O", "4e", 0.2425, 0.7099, 0.0442], ["O", "4e", 0.3664, 0.5931, 0.9018], ["O", "4e", 0.3556, 0.2137, 0.1517], ["O", "4e", 0.4381, 0.0353, 0.1933], ["O", "4e", 0.4894, 0.1175, 0.9934]], "relaxed_in": "r²SCAN", "starting_structure": "a calculated one from the Materials Project"}, "values": {"band_gap_eV": 8.01, "gap_type": "indirect, but nearly direct", "valence_top_at": "near k = (0, 0, 0.33)", "conduction_bottom_at": "Γ", "least_direct_gap_eV": 8.03, "least_direct_gap_at": "Γ"}, "ground_state": {"method": "r²SCAN", "program": "our DFT code", "energy_above_hull_meV_per_atom": 0, "band_gap_eV": 6.77, "magnetic_order_without_4f_moments": "none"}, "notes_on_the_results": {"notes": ["At their nearest, the two edges' k-points lie 0.24 Å⁻¹ apart.", "The remaining notes are on the crystal's structure and ground state.", "Learned potentials relaxed some other structures of this formula and put them higher, and DFT didn't calculate them, so one may still be lower."], "on_the_method": {"known_error": "In our tests on 19 crystals other than halides to which it gave over 6 eV, HSE06 missed the measured gap, mostly an edge of absorption, by 0.65 eV on average, and was usually too narrow."}}, "run_times": {"this_property": ["Our DFT code, HSE06 single point with band energies (48 atoms, 12 k-points, bands at 8 k-points): 6.5 min on 32 vCPUs (AMD EPYC)."]}}